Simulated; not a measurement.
{"material": "amorphous SiO₂/largely crystalline HfO₂ with an oxide layer of 75% La and 25% Tc", "family": "dipole layers between amorphous silica and largely crystalline hafnia", "design": {"dopant": "La", "codopant": "Tc", "share": 25}, "added_cations_1e14_per_cm2": {"La": 5.44, "Tc": 1.81}, "method": "Learned potentials made this structure. NEP89 quenched the two films, and PET-MAD relaxed them, and then, with every mass set to 25 u, melted the middle of the stack at 5000 K, held it at 3200 K for 4.5 ps, cooled it to 1400 K in 9 ps and then to 100 K, and relaxed it. r²SCAN at 500 eV (PAW, Γ point, dipole correction) then relaxed it for up to 12 steps, towards 0.12 eV/Å. Atoms tagged 0 stayed where the potentials put them, and those tagged 2 moved as one body. The undoped stacks' and crystalline oxides' values were calculated beforehand in the DFT code, with the same PAW files. A threshold shift is the vacuum step of a blank, which is the same stack with a layer of HfO₂, less this stack's. In trials with Tc alone, no chain of bonds joined the silica to the hafnia in 8 of 11 cells. The shift of such a cell is that of two separate faces with the oxide between them, and not of a bonded gate stack.", "check_against_measurements": "This method missed its check: for six elements, differences between mean shifts were 0.32 V off, where 0.25 was allowed and predicting no change gives 0.44. That supports a large change's direction, and not its size. The other quantities are unchecked. No measured shift was compared for Tc.", "limits": "There is no silicon channel, gate metal or fixed charge, and the layer was put at the interface by hand. The potentials have no explicit long-range electrostatics. PET-MAD's energies favour large dipoles more than r²SCAN's do, so it probably exaggerates differences between layers. The slab's free faces can set its gap. The melt's height is fixed by an assumed volume for each oxide, which the added thickness mostly repeats.", "note": "This is one small glass. Its step scatters from glass to glass by 0.6 to 1.2 V, depending on the layer, so only the mean of many is a prediction. A state's shares are as the DFT code divides it among the atoms, and another division would give other shares.", "zero_of_the_shifts": "The blank only adds HfO₂ to HfO₂, which should shift nothing, yet its vacuum step lies 0.26 ± 0.05 V from that of the stack with no layer, for an unknown cause. So the zero of these shifts is unsure by about that much, and those from the blank were mostly more negative than the measured ones.", "threshold_shift_of_all_cells_V": {"mean": -0.511, "standard_error": 0.071, "cells": 113, "mean_from_the_stack_with_no_layer": -0.247}, "r2SCAN": {"vacuum_step_hafnia_less_silica_eV": -2.078, "slab_gap_eV": 1.165, "highest_filled_state_shares": {"O": 0.93, "Si": 0.0, "Hf": 0.04, "La": 0.02, "Tc": 0.0}, "lowest_empty_state_shares": {"O": 0.45, "Si": 0.0, "Hf": 0.04, "La": 0.01, "Tc": 0.51}, "threshold_shift_V": 0.301, "largest_force_left_eV_per_angstrom": 0.078, "dopants": {"La": {"effective_coordination_number": 4.86, "oxygen_bond_angstrom": 2.394, "share_of_its_oxygens_on_Si": 0.38, "share_of_its_oxygens_on_Hf": 0.5}, "Tc": {"effective_coordination_number": 4.46, "oxygen_bond_angstrom": 1.767, "share_of_its_oxygens_on_Si": 0.2, "share_of_its_oxygens_on_Hf": 0.4}}, "Si_O_Si_bridges": 42, "oxygens_on_one_Si": 12, "O_O_bonds": 0}, "structure_from_the_learned_potentials": {"cell_angstrom": [10.5, 10.5, 31.0], "elements": "O O Si O Si Si Si O O O O Si O O O O O O O Si O Si O Si O Si Si O O Si O Si O O O O O Si O O Si O Si Si O O Si O O O O Si Si O O O Si O Si O O O O O O O O Si O Si Si O O O O O Hf O O Hf Hf Hf O O Hf O O O O O Hf O O Hf Hf Hf Hf O O O O O Hf O Hf O O O Hf O O O O O O O Hf Hf Hf Hf Hf O Hf Hf O O O O O O Hf O O Hf O O O Hf O O Hf O O O O O O La La La O O Tc O O La O La O O O O O La Tc O O O", "tags": "101011100100100101101010100100100100001110111010000001001110011101100010112121111111211222211212121111211221211222221111112121111111211112211111111111111111111111111111", "positions_angstrom": [[3.559, 1.29, 10.219], [4.858, 1.587, 7.831], [4.885, 6.756, 9.738], [4.294, 5.002, 6.91], [0.572, 3.167, 11.892], [2.976, 1.199, 11.737], [4.7, 2.616, 14.083], [9.667, 4.363, 6.314], [8.791, 8.791, 8.457], [1.491, 1.805, 11.763], [9.619, 6.216, 7.977], [8.195, 3.984, 6.935], [4.156, 5.819, 10.787], [8.882, 0.385, 5.363], [7.023, 5.058, 6.579], [10.137, 3.31, 10.549], [2.601, 3.229, 6.098], [2.862, 10.106, 12.228], [7.67, 2.486, 10.738], [2.325, 1.642, 6.199], [10.211, 5.301, 15.127], [7.65, 1.052, 6.208], [6.229, 5.137, 15.772], [9.894, 7.629, 8.714], [6.392, 8.9, 12.975], [5.708, 5.776, 7.166], [1.197, 8.036, 6.438], [9.718, 6.406, 12.674], [0.794, 8.129, 8.035], [0.125, 5.529, 6.883], [5.566, 8.016, 10.526], [8.999, 10.402, 8.463], [2.305, 1.253, 7.802], [3.996, 1.892, 12.795], [0.942, 1.291, 5.456], [7.701, 0.554, 7.76], [5.988, 5.991, 8.754], [3.509, 1.893, 8.709], [6.835, 10.309, 10.777], [8.003, 7.869, 11.374], [6.481, 4.93, 14.202], [0.524, 9.231, 5.585], [6.672, 8.799, 11.337], [5.43, 7.849, 13.818], [1.546, 4.419, 12.034], [8.339, 3.732, 8.531], [9.173, 6.048, 14.145], [3.242, 3.494, 8.718], [4.696, 9.592, 7.275], [5.389, 7.23, 6.505], [7.774, 2.646, 6.156], [4.857, 0.524, 6.573], [4.173, 8.086, 7.182], [8.335, 5.207, 10.741], [3.883, 7.493, 8.676], [3.593, 0.827, 5.59], [8.613, 3.692, 10.133], [3.703, 3.721, 14.734], [9.011, 6.603, 11.235], [1.544, 5.079, 7.543], [6.196, 0.616, 5.675], [10.13, 3.004, 13.204], [5.878, 6.276, 13.453], [10.135, 7.222, 10.253], [0.556, 6.672, 5.817], [9.185, 0.468, 9.959], [5.859, 3.628, 13.46], [10.387, 0.167, 5.943], [2.803, 8.039, 6.322], [2.924, 4.26, 7.313], [8.04, 0.916, 11.047], [10.269, 0.291, 7.553], [2.944, 1.05, 21.058], [8.509, 1.074, 22.816], [6.099, 4.539, 23.814], [7.506, 6.452, 21.16], [1.824, 6.286, 24.79], [5.052, 6.229, 22.103], [8.134, 2.235, 15.756], [1.651, 6.489, 20.964], [6.628, 1.176, 16.648], [5.768, 6.126, 19.995], [5.782, 9.985, 17.642], [8.519, 7.998, 22.828], [9.509, 1.037, 24.568], [10.038, 6.086, 20.278], [7.524, 2.703, 21.155], [6.097, 1.039, 23.821], [8.295, 2.787, 24.915], [3.154, 8.037, 24.752], [6.987, 6.292, 23.195], [2.854, 6.275, 16.527], [1.737, 2.684, 18.94], [1.824, 9.783, 24.794], [4.039, 8.075, 22.886], [6.988, 2.788, 23.196], [1.602, 2.589, 20.943], [8.293, 6.281, 24.911], [5.05, 2.834, 22.22], [7.712, 9.768, 21.241], [4.666, 4.411, 19.973], [5.381, 8.151, 19.867], [9.511, 4.538, 24.555], [5.36, 6.376, 18.035], [9.408, 9.727, 17.973], [3.15, 1.035, 24.741], [0.073, 2.779, 23.852], [2.245, 9.588, 19.04], [6.988, 9.789, 23.199], [8.511, 4.571, 22.75], [2.651, 6.323, 22.961], [8.293, 9.783, 24.921], [0.072, 6.285, 23.855], [0.071, 9.783, 23.864], [6.097, 8.039, 23.822], [0.784, 4.532, 25.628], [3.879, 4.507, 22.8], [4.051, 1.013, 22.827], [5.908, 2.847, 19.846], [8.75, 4.571, 20.705], [6.376, 9.861, 19.559], [2.158, 6.542, 19.095], [9.509, 8.037, 24.564], [9.081, 8.028, 20.829], [3.152, 4.539, 24.74], [0.492, 8.1, 21.521], [2.612, 2.74, 22.943], [2.609, 9.79, 22.94], [8.078, 8.365, 18.938], [0.48, 0.947, 21.479], [9.715, 3.194, 15.096], [5.074, 9.775, 22.36], [0.784, 1.037, 25.637], [9.067, 1.067, 20.805], [5.859, 2.581, 17.859], [3.001, 8.05, 21.133], [10.022, 9.752, 19.991], [1.823, 2.784, 24.788], [0.783, 8.032, 25.636], [5.47, 0.963, 20.201], [1.685, 9.772, 20.878], [5.586, 8.179, 15.367], [7.229, 4.623, 19.421], [10.008, 3.017, 20.488], [2.213, 4.526, 21.319], [8.088, 4.814, 13.969], [3.94, 7.905, 13.242], [4.29, 4.515, 16.963], [8.762, 9.712, 14.15], [3.272, 5.491, 12.798], [0.403, 0.674, 17.863], [8.124, 10.046, 16.374], [1.263, 2.076, 17.227], [2.873, 1.957, 16.743], [8.49, 7.353, 14.791], [0.764, 6.124, 17.259], [2.731, 9.319, 15.173], [7.105, 7.408, 16.791], [10.233, 8.183, 17.126], [8.053, 0.733, 18.965], [0.642, 9.833, 13.629], [0.484, 1.695, 15.559], [5.375, 1.566, 15.131], [3.603, 8.245, 17.966], [2.178, 9.034, 13.602], [0.339, 3.654, 16.989], [1.57, 7.441, 13.425], [8.495, 0.656, 12.557]]}, "structure_after_r2SCAN": {"cell_angstrom": [10.5, 10.5, 31.0], "elements": "O O Si O Si Si Si O O O O Si O O O O O O O Si O Si O Si O Si Si O O Si O Si O O O O O Si O O Si O Si Si O O Si O O O O Si Si O O O Si O Si O O O O O O O O Si O Si Si O O O O O Hf O O Hf Hf Hf O O Hf O O O O O Hf O O Hf Hf Hf Hf O O O O O Hf O Hf O O O Hf O O O O O O O Hf Hf Hf Hf Hf O Hf Hf O O O O O O Hf O O Hf O O O Hf O O Hf O O O O O O La La La O O Tc O O La O La O O O O O La Tc O O O", "tags": "101011100100100101101010100100100100001110111010000001001110011101100010112121111111211222211212121111211221211222221111112121111111211112211111111111111111111111111111", "positions_angstrom": [[3.527, 1.321, 10.229], [4.858, 1.587, 7.831], [4.892, 6.764, 9.727], [4.294, 5.002, 6.91], [0.507, 3.242, 11.885], [2.907, 1.311, 11.727], [4.586, 2.799, 14.044], [9.667, 4.363, 6.314], [8.791, 8.791, 8.457], [1.406, 1.872, 11.741], [9.619, 6.216, 7.977], [8.195, 3.984, 6.935], [4.162, 5.845, 10.788], [8.882, 0.385, 5.363], [7.023, 5.058, 6.579], [10.086, 3.389, 10.543], [2.601, 3.229, 6.098], [2.834, 10.234, 12.273], [7.617, 2.538, 10.712], [2.325, 1.642, 6.199], [10.065, 5.479, 15.106], [7.65, 1.052, 6.208], [6.169, 5.286, 15.727], [9.894, 7.629, 8.714], [6.314, 9.017, 12.916], [5.708, 5.776, 7.166], [1.197, 8.036, 6.438], [9.707, 6.442, 12.621], [0.794, 8.129, 8.035], [0.125, 5.529, 6.883], [5.571, 8.031, 10.499], [8.999, 10.402, 8.463], [2.305, 1.253, 7.802], [3.884, 2.072, 12.768], [0.942, 1.291, 5.456], [7.701, 0.554, 7.76], [5.988, 5.991, 8.754], [3.509, 1.893, 8.709], [6.809, 10.352, 10.709], [7.992, 7.94, 11.386], [6.381, 5.081, 14.148], [0.524, 9.231, 5.585], [6.65, 8.856, 11.298], [5.354, 8.0, 13.786], [1.49, 4.483, 12.036], [8.339, 3.732, 8.531], [9.065, 6.185, 14.061], [3.242, 3.494, 8.718], [4.696, 9.592, 7.275], [5.389, 7.23, 6.505], [7.774, 2.646, 6.156], [4.857, 0.524, 6.573], [4.173, 8.086, 7.182], [8.263, 5.271, 10.714], [3.883, 7.493, 8.676], [3.593, 0.827, 5.59], [8.562, 3.749, 10.127], [3.601, 3.912, 14.701], [8.968, 6.652, 11.202], [1.544, 5.079, 7.543], [6.196, 0.616, 5.675], [10.041, 3.116, 13.183], [5.77, 6.425, 13.416], [10.125, 7.243, 10.251], [0.556, 6.672, 5.817], [9.174, 0.502, 9.949], [5.753, 3.787, 13.414], [10.387, 0.167, 5.943], [2.803, 8.039, 6.322], [2.924, 4.26, 7.313], [7.994, 0.97, 10.987], [10.269, 0.291, 7.553], [2.671, 1.294, 20.931], [8.236, 1.329, 22.703], [5.826, 4.782, 23.7], [7.248, 6.688, 21.054], [1.552, 6.528, 24.676], [4.785, 6.45, 21.98], [8.023, 2.462, 15.767], [1.401, 6.716, 20.849], [6.492, 1.387, 16.611], [5.514, 6.382, 19.874], [5.54, 10.241, 17.569], [8.242, 8.237, 22.719], [9.237, 1.279, 24.454], [9.794, 6.315, 20.168], [7.282, 2.959, 21.04], [5.825, 1.281, 23.707], [8.023, 3.029, 24.801], [2.881, 8.28, 24.638], [6.714, 6.534, 23.081], [2.679, 6.497, 16.424], [1.52, 2.836, 18.818], [1.552, 10.025, 24.68], [3.764, 8.322, 22.777], [6.715, 3.03, 23.082], [1.332, 2.821, 20.863], [8.021, 6.524, 24.797], [4.784, 3.096, 22.078], [7.47, 10.017, 21.141], [4.421, 4.667, 19.714], [5.095, 8.399, 19.783], [9.238, 4.78, 24.441], [5.206, 6.661, 17.905], [9.161, 9.901, 17.9], [2.877, 1.278, 24.627], [-0.2, 3.022, 23.738], [2.036, 9.759, 18.913], [6.715, 10.032, 23.085], [8.243, 4.815, 22.639], [2.383, 6.545, 22.858], [8.02, 10.026, 24.807], [-0.201, 6.527, 23.741], [-0.201, 10.025, 23.749], [5.824, 8.281, 23.708], [0.512, 4.775, 25.514], [3.615, 4.754, 22.712], [3.78, 1.25, 22.709], [5.66, 3.087, 19.741], [8.497, 4.807, 20.594], [6.115, 10.084, 19.472], [1.96, 6.768, 19.007], [9.237, 8.28, 24.45], [8.83, 8.256, 20.737], [2.879, 4.781, 24.626], [0.226, 8.329, 21.417], [2.34, 2.98, 22.832], [2.353, 10.045, 22.83], [7.789, 8.602, 18.874], [0.209, 1.175, 21.374], [9.58, 3.391, 15.052], [4.811, 10.016, 22.247], [0.511, 1.28, 25.523], [8.813, 1.305, 20.697], [5.664, 2.806, 17.773], [2.72, 8.284, 21.054], [9.783, 9.979, 19.888], [1.55, 3.027, 24.674], [0.51, 8.274, 25.521], [5.245, 1.208, 20.127], [1.446, 9.988, 20.73], [5.52, 8.331, 15.336], [6.997, 4.884, 19.303], [9.772, 3.263, 20.368], [1.987, 4.752, 21.178], [7.988, 4.947, 13.892], [3.845, 8.067, 13.253], [4.166, 4.751, 16.903], [8.718, 9.847, 14.108], [3.159, 5.658, 12.749], [0.219, 0.784, 17.732], [7.942, 10.247, 16.282], [1.104, 2.181, 17.146], [2.72, 1.988, 16.7], [8.359, 7.503, 14.632], [0.612, 6.293, 17.211], [2.7, 9.457, 15.222], [7.073, 7.505, 16.72], [9.796, 8.238, 17.086], [7.824, 0.949, 18.829], [0.635, 10.07, 13.691], [0.399, 1.888, 15.471], [5.267, 1.748, 15.079], [3.478, 8.518, 17.713], [2.13, 9.194, 13.641], [0.212, 3.81, 16.899], [1.469, 7.629, 13.44], [8.428, 0.739, 12.508]]}, "run_times": ["melt and quench of 2 cells with the learned potential PET-MAD, 64 runs (168 atoms): 2,134 to 11,784 s each on 4 vCPUs (AMD EPYC, Intel Xeon).", "r²SCAN relaxation, 128 runs (168 atoms): 155 to 1,141 s each on 16 vCPUs (AMD EPYC, Intel Xeon).", "HSE06 single point, 4 runs (168 atoms): 984 to 2,833 s each on 16 vCPUs (AMD EPYC, Intel Xeon)."]}